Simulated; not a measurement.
{"formula": "Sc12Ni6Sn", "space_group": "Im-3", "property": "orbital make-up of the electronic states", "method": {"name": "r²SCAN, with Löwdin's projections of the states", "program": "our DFT code", "known_error": "In our tests on 61 crystals, our DFT code and VASP agreed within 0.05 eV on a centre and 1 point on a share nine times in ten, but another choice of orbitals often changes a share by 10 to 60% of itself, and typically moves a centre by 0.1 eV, or by 0.3 for an early metal's d and 0.7 for a metal's p."}, "notes": ["Our DFT code projects the states on free atoms' orbitals, made orthogonal by Löwdin's method, and our own script averages over energy, so counts and shares are approximate.", "A shell's centre is the mean energy of the middle 80% of its filled states, over all its element's atoms, and its marks are the means around their 10% and 90% points. Its count includes its share of the bonds, so a formally empty shell has one too.", "Energies are from the Fermi level, and states are counted down to −12 eV, or −17 for Sc 3d, Sn 5s and Sn 5p. A shell may have gaps between its marks, so its centre is a mean and needn't be a level. Weight in a distant band can pull a mark far out, and the centre too.", "Densities of states are of both spins, and are converged to about 5%, except beside narrow peaks and in dips. Those at the Fermi level are averaged over about 0.1 eV, so beside a steep edge they take in its tail.", "The rest of the states lies in shells that aren't named, such as most elements' outer s, or in no orbital, as between the atoms. Most metals' empty p shells aren't projected on, so their neighbours' counts and shares take in part of that weight.", "The d shell of Sc is wide enough to take in part of the neighbours' states, so its weight in the filled states and at the Fermi level can be too high.", "These states are calculated without spin–orbit coupling, which would split Sn 5p."], "caution": "The crystal's structure or ground state is in some doubt; see the notes after the results.", "values": {"filled_shells": {"Sc 3d": {"electrons_per_atom": 1.9, "centre_eV": -1.52, "lower_mark_eV": -3.3, "upper_mark_eV": -0.2}, "Ni 3d": {"electrons_per_atom": 8.9, "centre_eV": -2.24, "lower_mark_eV": -3.0, "upper_mark_eV": -1.3}, "Sn 5s": {"electrons_per_atom": 1.4, "centre_eV": -7.86, "lower_mark_eV": -8.1, "upper_mark_eV": -4.9}, "Sn 5p": {"electrons_per_atom": 3.6, "centre_eV": -2.47, "lower_mark_eV": -3.8, "upper_mark_eV": -0.9}}, "states_at_the_fermi_level_per_eV_per_atom": 1.07, "mean_states_per_eV_per_atom_in_ranges_from_the_fermi_level": {"−1.5 to 0 eV": 0.79, "−0.3 to 0 eV": 1.1, "0 to 0.3 eV": 0.64, "0 to 1.5 eV": 1.06}, "shares_at_the_fermi_level_percent": {"Sc 3d": 66, "Ni 3d": 14, "Sn 5p": 1, "the rest": 18}, "states_at_the_fermi_level_per_eV_per_atom_of_its_element": {"Sc 3d": 1.13, "Ni 3d": 0.49, "Sn 5s": 0.011, "Sn 5p": 0.28}}, "structure": {"cell": {"a": 9.019}, "sites": [["Sc", "24g", 0, 0.1895, 0.2996], ["Ni", "12e", 0.1299, 0, 0.5], ["Sn", "2a", 0, 0, 0]], "relaxed_in": "r²SCAN", "starting_structure": "a calculated one from the Alexandria database"}, "ground_state": {"method": "r²SCAN", "program": "our DFT code", "energy_above_hull_meV_per_atom": 10, "magnetic_order": "ferromagnetic", "kind_of_order_is_decided_in_this_method": false}, "notes_on_the_results": {"notes": ["Within 1.5 eV of the Fermi level the density of states, per eV and atom and averaged over about 0.1 eV, is highest (1.80) at +0.95 eV. Within 1.5 eV of the Fermi level it is lowest (0.23) at +0.35 eV.", "The remaining notes are on the crystal's structure and ground state.", "The magnetic order is undecided, since the lowest states are too close to rank with confidence. DFT often gives a metal weak moments that the real one lacks, so this one's may not be real."]}, "run_times": {"this_property": ["Our DFT code, r²SCAN single point with density of states (19 atoms, 6×6×6 k-mesh, 11×11×11 k-mesh for the density of states, spin-polarised): 64 s on 16 vCPUs (AMD EPYC)."]}}